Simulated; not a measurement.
{"material": "amorphous Hf₀.₆Sc₀.₄O₁.₈ on monolayer WSe₂", "family": "amorphous insulators on monolayer channels", "design": {"channel": "WSe2", "host": "Hf", "guest": "Sc", "share": 0.4, "nitrogen": 0}, "what": "one cell of amorphous Hf₀.₆Sc₀.₄O₁.₈", "formula": "Hf21Sc14O63", "method": "Quenched from the melt with the learned potential PET-MAD, which also gave the vibrations, and relaxed with its cell in r²SCAN (our DFT code). The gap with vibrations is from one snapshot, so its difference from the gap at rest is noisy. A gap is at Γ. It passes over one filled level for every 20 anions, and up to as many empty ones that are spread over fewer than ten atoms. The optical permittivity is from r²SCAN in VASP.", "check_against_measurements": {"summary": "This method failed its check, against 20 barriers for holes by photoemission on MoS₂ and WS₂ of one or more layers. A change of insulator was 1.31 eV off (root mean square), where 0.5 was allowed and predicting no change gives 1.28. The values were 1.0 eV off, and the worst, one each of TiO₂ and ZnO, 2.5 eV. Three changes of channel on silica were 0.95 eV off, against 0.57. Six conduction edges by internal photoemission were from 0.4 eV too low to 1.4 eV too high. These figures are from before hydrogen was tethered to the anions in the melt. The channel's gap, which the barrier for electrons subtracts, is unchecked, as are the density, the permittivity and the bonds.", "properties": {}}, "caveats": ["By our own rule, a cell is partly crystallised if its cations' strongest Bragg peak is over half a perfect crystal's. Glassy ones have 0.15 to 0.4 of it, and some lie between.", "The hybrid's gaps of these glasses can miss those of real films by about 2 eV either way. Silica's is 9.9 eV against a measured 8.9 (Afanas'ev and Stesmans, 2000)."], "quench_ps": 14.7, "partly_crystallised": false, "density_g_cm3": 7.236, "optical_permittivity_zz": 4.148, "gap_ev": {"r2scan": 4.448, "hse06": 5.625, "dielectric_dependent_pbe0": 6.305, "dielectric_dependent_pbe0_with_vibrations": 6.138}, "cations": {"Hf": {"anions_around": 6.286, "median_bond_angstrom": 2.098}, "Sc": {"anions_around": 6.0, "median_bond_angstrom": 2.12}}, "largest_force_left_ev_angstrom": 0.036, "structure_from_learned_potential": {"lattice_angstrom": [[10.714, 0.0, 0.0], [0.0, 10.714, 0.0], [0.0, 0.0, 10.714]], "sites_fractional": [["Hf", 0.0729, 0.889, 0.7619], ["O", 0.7218, 0.1785, 0.3725], ["O", 0.8982, 0.8831, 0.1877], ["O", 0.5414, 0.5355, 0.9989], ["Hf", 0.0209, 0.0585, 0.0413], ["Sc", 0.0488, 0.2297, 0.7915], ["Sc", 0.9936, 0.4899, 0.3951], ["Hf", 0.7729, 0.0964, 0.7444], ["O", 0.228, 0.8044, 0.8396], ["O", 0.6706, 0.2259, 0.8443], ["O", 0.5067, 0.2512, 0.3032], ["Hf", 0.3593, 0.931, 0.9171], ["O", 0.9147, 0.189, 0.6587], ["O", 0.6411, 0.6976, 0.4998], ["O", 0.2728, 0.2857, 0.2865], ["Sc", 0.2574, 0.654, 0.3872], ["Hf", 0.7473, 0.8437, 0.5666], ["O", 0.788, 0.7134, 0.7013], ["Hf", 0.3989, 0.4584, 0.9076], ["Sc", 0.4881, 0.6063, 0.602], ["O", 0.3441, 0.3267, 0.0416], ["O", 0.7145, 0.7326, 0.9873], ["O", 0.8875, 0.929, 0.7028], ["O", 0.2188, 0.9892, 0.0233], ["Sc", 0.058, 0.9408, 0.4579], ["Hf", 0.7356, 0.5437, 0.0213], ["O", 0.3821, 0.0043, 0.2416], ["O", 0.6492, 0.9466, 0.4038], ["Sc", 0.668, 0.3743, 0.73], ["Hf", 0.2229, 0.4372, 0.1632], ["Hf", 0.2304, 0.8986, 0.1923], ["O", 0.562, 0.4619, 0.4646], ["O", 0.122, 0.5686, 0.2816], ["O", 0.1281, 0.7565, 0.0912], ["Hf", 0.8451, 0.2628, 0.4968], ["Hf", 0.4075, 0.3695, 0.4151], ["O", 0.4427, 0.7962, 0.0171], ["Hf", 0.7101, 0.5615, 0.3908], ["O", 0.0512, 0.347, 0.2211], ["O", 0.466, 0.7373, 0.7198], ["Hf", 0.1036, 0.2029, 0.3405], ["O", 0.6553, 0.9875, 0.6407], ["O", 0.3947, 0.7355, 0.4837], ["O", 0.3439, 0.7557, 0.2513], ["O", 0.4758, 0.0489, 0.0059], ["Sc", 0.6118, 0.8808, 0.058], ["Sc", 0.1739, 0.457, 0.6572], ["O", 0.7968, 0.4504, 0.5894], ["O", 0.7182, 0.978, 0.9093], ["O", 0.8173, 0.4009, 0.3562], ["O", 0.9429, 0.1117, 0.4], ["O", 0.2589, 0.5394, 0.808], ["Sc", 0.3552, 0.8477, 0.6317], ["O", 0.1801, 0.0939, 0.4777], ["Sc", 0.6762, 0.3201, 0.2407], ["Hf", 0.4258, 0.1743, 0.1429], ["O", 0.0189, 0.4186, 0.7704], ["O", 0.9816, 0.9124, 0.9317], ["O", 0.898, 0.5947, 0.0992], ["O", 0.0367, 0.3258, 0.4746], ["O", 0.7761, 0.4915, 0.8452], ["O", 0.3128, 0.5764, 0.0428], ["O", 0.0926, 0.2213, 0.985], ["O", 0.8922, 0.1509, 0.9015], ["O", 0.3753, 0.0061, 0.7468], ["Hf", 0.7271, 0.1502, 0.0149], ["O", 0.6383, 0.5261, 0.2185], ["Hf", 0.2889, 0.1251, 0.6265], ["Hf", 0.4697, 0.6412, 0.15], ["O", 0.2208, 0.2818, 0.7029], ["Hf", 0.8039, 0.0097, 0.2974], ["O", 0.5021, 0.4544, 0.7466], ["Hf", 0.9783, 0.7199, 0.2113], ["O", 0.8788, 0.8877, 0.4448], ["O", 0.8789, 0.6413, 0.3584], ["O", 0.3711, 0.5158, 0.2727], ["Sc", 0.5742, 0.104, 0.4994], ["O", 0.1541, 0.8529, 0.5938], ["O", 0.1093, 0.0485, 0.2241], ["Sc", 0.4791, 0.869, 0.3576], ["O", 0.5831, 0.7746, 0.2199], ["O", 0.6733, 0.0258, 0.158], ["O", 0.1236, 0.8152, 0.3355], ["O", 0.1029, 0.4806, 0.0199], ["O", 0.4215, 0.2332, 0.5446], ["O", 0.5845, 0.2521, 0.0885], ["O", 0.6876, 0.2231, 0.6063], ["Hf", 0.9049, 0.558, 0.707], ["O", 0.4192, 0.9845, 0.5095], ["O", 0.3057, 0.5015, 0.5194], ["Hf", 0.1526, 0.6458, 0.936], ["O", 0.1331, 0.0612, 0.7508], ["O", 0.0022, 0.6911, 0.8237], ["Sc", 0.9707, 0.3511, 0.0543], ["O", 0.7845, 0.358, 0.0735], ["O", 0.041, 0.5678, 0.5666], ["Sc", 0.8247, 0.8182, 0.8652], ["O", 0.8804, 0.1393, 0.1429]]}, "structure_after_r2scan": {"lattice_angstrom": [[10.841, 0.125, 0.178], [0.125, 10.632, 0.265], [0.178, 0.265, 10.733]], "sites_fractional": [["Hf", 0.0705, 0.8886, 0.7596], ["O", 0.7186, 0.1767, 0.3702], ["O", 0.8972, 0.876, 0.1958], ["O", 0.5417, 0.5437, 0.9881], ["Hf", 0.0258, 0.0575, 0.0379], ["Sc", 0.0437, 0.2227, 0.7757], ["Sc", 0.9675, 0.5055, 0.4288], ["Hf", 0.7729, 0.0936, 0.7441], ["O", 0.2377, 0.8133, 0.8348], ["O", 0.6797, 0.2273, 0.8452], ["O", 0.5036, 0.259, 0.2981], ["Hf", 0.3634, 0.9412, 0.9147], ["O", 0.911, 0.1866, 0.6511], ["O", 0.6424, 0.6943, 0.5121], ["O", 0.2614, 0.3018, 0.3141], ["Sc", 0.2529, 0.6521, 0.3888], ["Hf", 0.7431, 0.8373, 0.5752], ["O", 0.794, 0.7133, 0.7156], ["Hf", 0.4076, 0.4592, 0.9116], ["Sc", 0.485, 0.6014, 0.5984], ["O", 0.3476, 0.3257, 0.0524], ["O", 0.7042, 0.7352, 0.9926], ["O", 0.8884, 0.9284, 0.7129], ["O", 0.2213, 0.9901, 0.0198], ["Sc", 0.0565, 0.9359, 0.4523], ["Hf", 0.7323, 0.541, 0.0218], ["O", 0.3837, 0.0039, 0.2385], ["O", 0.6458, 0.9419, 0.4091], ["Sc", 0.6763, 0.3748, 0.7259], ["Hf", 0.2162, 0.4403, 0.1714], ["Hf", 0.2337, 0.898, 0.1918], ["O", 0.5554, 0.4789, 0.4499], ["O", 0.1077, 0.5582, 0.2946], ["O", 0.1375, 0.7571, 0.0949], ["Hf", 0.8395, 0.2607, 0.4866], ["Hf", 0.4064, 0.3737, 0.4159], ["O", 0.4454, 0.8044, 0.0262], ["Hf", 0.687, 0.5945, 0.3597], ["O", 0.067, 0.3203, 0.1828], ["O", 0.4635, 0.7289, 0.7191], ["Hf", 0.099, 0.2027, 0.3321], ["O", 0.6569, 0.9862, 0.6468], ["O", 0.3848, 0.7359, 0.4875], ["O", 0.349, 0.7568, 0.2549], ["O", 0.4793, 0.0541, 0.9981], ["Sc", 0.6118, 0.8885, 0.0568], ["Sc", 0.1815, 0.4643, 0.6696], ["O", 0.8235, 0.4456, 0.6005], ["O", 0.7232, 0.9779, 0.9173], ["O", 0.7947, 0.4165, 0.3621], ["O", 0.9384, 0.1083, 0.3954], ["O", 0.2658, 0.5377, 0.8138], ["Sc", 0.3487, 0.8422, 0.6401], ["O", 0.1767, 0.086, 0.4695], ["Sc", 0.6787, 0.3251, 0.2413], ["Hf", 0.4412, 0.1744, 0.1412], ["O", 0.0209, 0.4161, 0.7992], ["O", 0.9885, 0.9085, 0.9379], ["O", 0.8903, 0.6108, 0.0875], ["O", 0.0178, 0.3265, 0.4491], ["O", 0.7737, 0.487, 0.8484], ["O", 0.3168, 0.5781, 0.0429], ["O", 0.0953, 0.2153, 0.9616], ["O", 0.8962, 0.1448, 0.8959], ["O", 0.3768, 0.0101, 0.7403], ["Hf", 0.7376, 0.1513, 0.0168], ["O", 0.6287, 0.5155, 0.1973], ["Hf", 0.2842, 0.1212, 0.6113], ["Hf", 0.4664, 0.6384, 0.1465], ["O", 0.2039, 0.2816, 0.6721], ["Hf", 0.803, 0.0048, 0.2999], ["O", 0.5064, 0.4492, 0.746], ["Hf", 0.9801, 0.7113, 0.2046], ["O", 0.8765, 0.8851, 0.4551], ["O", 0.8653, 0.651, 0.3533], ["O", 0.3633, 0.5197, 0.273], ["Sc", 0.5744, 0.1014, 0.5053], ["O", 0.1503, 0.8492, 0.5939], ["O", 0.1086, 0.0429, 0.2231], ["Sc", 0.4749, 0.869, 0.3652], ["O", 0.5891, 0.7425, 0.2502], ["O", 0.666, 0.0234, 0.163], ["O", 0.1265, 0.8074, 0.337], ["O", 0.1052, 0.4984, 0.0267], ["O", 0.4249, 0.231, 0.545], ["O", 0.596, 0.257, 0.0846], ["O", 0.6847, 0.2253, 0.6047], ["Hf", 0.9075, 0.5558, 0.7222], ["O", 0.4174, 0.9835, 0.5092], ["O", 0.3074, 0.5035, 0.5262], ["Hf", 0.1657, 0.6566, 0.937], ["O", 0.1365, 0.0581, 0.7425], ["O", 0.0123, 0.6921, 0.8269], ["Sc", 0.9866, 0.362, 0.0171], ["O", 0.8019, 0.3588, 0.0764], ["O", 0.0455, 0.5692, 0.5806], ["Sc", 0.8337, 0.8149, 0.8797], ["O", 0.8786, 0.1232, 0.1414]]}, "run_times": ["r²SCAN and HSE06 on the channel in our DFT code, 2 runs (3 to 12 atoms): 24 to 45 s each on 16 vCPUs (AMD EPYC, Intel Xeon).", "melt, quench and vibrations of the glass with PET-MAD, 6 runs (98 atoms): 1,134 to 1,281 s each on 4 vCPUs (Intel Xeon).", "r²SCAN relaxation of the glass in our DFT code, 6 runs (98 atoms): 154 to 332 s each on 16 vCPUs (AMD EPYC, Intel Xeon).", "levels of the glass in our DFT code, once with HSE06 and twice with dielectric-dependent PBE0, 6 runs (98 atoms): 350 to 711 s each on 16 vCPUs (AMD EPYC, Intel Xeon).", "melt and quench of the film with PET-MAD, 16 runs (138 atoms): 1,735 to 2,803 s each on 4 vCPUs (AMD EPYC).", "relaxation of the sheet on the film with PET-MAD and D3, 16 runs (174 atoms): 469 to 743 s each on 4 vCPUs (AMD EPYC).", "r²SCAN+rVV10 relaxation of the stack in our DFT code, 16 runs (174 atoms): 105 to 289 s each on 16 vCPUs (AMD EPYC, Intel Xeon)."]}